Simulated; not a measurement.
{"formula": "YZnAl", "space_group": "Pnma", "property": "magnetic moments under pressure", "method": {"name": "r²SCAN, from cells of slightly less and more volume with the shape and atoms relaxed, at 0 K", "program": "dft", "known_error": "In our tests of r²SCAN on three strongly magnetic metals, the net moment's fall with pressure was within 12% of the measured one in two of them, but three times too small in YFe₂, and in 29 crystals whose d ln m/d ln V was 1 or more, another meta-GGA found no magnetic order in half, and typically differed by a factor of two in the rest."}, "caution": "The crystal's structure or ground state is in some doubt; see the notes after the results.", "values": {"log_moment_slope_with_log_volume": -1.62, "hydrostatic_bulk_modulus_GPa": 75.3}, "structure": {"cell": {"a": 7.199, "b": 4.449, "c": 7.647}, "sites": [["Y", "4c", 0.0032, 0.25, 0.2185], ["Zn", "4c", 0.2949, 0.25, 0.9155], ["Al", "4c", 0.2078, 0.25, 0.5865]], "relaxed_in": "r²SCAN", "starting_structure": "a guess, made by putting other elements into another crystal's structure, and relaxing or resizing it with learned potentials"}, "ground_state": {"method": "r²SCAN", "program": "dft", "energy_above_hull_meV_per_atom": 0, "magnetic_order": "ferromagnetic"}, "notes_on_the_results": {"notes": ["With 2% less and more volume (steps of 0.02 in ln V), and the shape and atoms relaxed, in the same magnetic order, the pressure changes by +1.57 and −1.44 GPa, which is a bulk modulus of 75.3 GPa. Each 1% of volume changes a by 0.41%, b by 0.29% and c by 0.30%.", "The integral of the spin density's size, which is 0.12 μB per atom, changes by +3.03% when squeezed and by −3.47% when stretched, so d ln m/d ln V is −1.62. The net moment changes by +0.013 and −0.014 μB per formula unit.", "The remaining notes are on the crystal's structure and ground state.", "DFT often gives a metal weak moments that the real one lacks, so this one's may not be real."]}, "run_times": {"this_property": ["r²SCAN relaxation in a fixed cell, 6 runs (12 atoms, 400 k-points, spin-polarised): from 27 s (2 steps) to 71 s (3 steps) on 16 vCPUs (Intel Xeon), summing to 4.0 min."]}}